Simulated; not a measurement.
{"formula": "K3B3O4(OH)4·2H2O", "space_group": "Cmc2_1", "property": "Pockels effect", "method": {"name": "r²SCAN perturbation theory for χ⁽²⁾, the Raman tensors, the Born charges and the vibrations at Γ, in a clamped cell at 0 K and at low optical frequency", "program": "The DFT code, with our own scripts for combining those by Veithen, Gonze and Ghosez's formula", "known_error": "In our tests on ten bulk crystals with gaps over 1.5 eV in r²SCAN, a main entry was typically 16% from the measured one and 0.6 to 1.3 times it, but three or four times off against films of AlN and GaN, and other entries were rougher."}, "notes": ["r is in Voigt's notation, with x, y and z along a, b and c. Symmetry gives the entries that aren't listed, and all change sign in the inverted crystal.", "Each largest value is over all polarisations of the light and directions of the field. The field's sense, which isn't given, is the one that makes r positive, and its parts' signs follow that.", "A field E changes the refractive index n by −n³rE/2.", "The groups that contain hydrogen are held in one orientation here. In a real crystal such groups often turn or are disordered, which can average their share of the effect away.", "The remaining notes are on the crystal's structure and ground state.", "The gap in r²SCAN is typically 20 to 30% too narrow, by our tests."], "structure": {"cell": {"a": 13.612, "b": 7.797, "c": 8.989}, "sites": [["K", "4a", 0, 0.0623, 0], ["K", "8b", 0.2116, 0.4519, 0.0077], ["H", "8b", 0.0776, 0.272, 0.5356], ["H", "8b", 0.1007, 0.2225, 0.7596], ["H", "8b", 0.1601, 0.0484, 0.77], ["H", "8b", 0.2321, 0.2184, 0.2403], ["B", "4a", 0, 0.4779, 0.7421], ["B", "8b", 0.092, 0.2522, 0.3052], ["O", "4a", 0, 0.1685, 0.2745], ["O", "4a", 0, 0.3115, 0.697], ["O", "8b", 0.0882, 0.438, 0.2657], ["O", "8b", 0.1249, 0.2319, 0.4616], ["O", "8b", 0.1592, 0.1672, 0.8077], ["O", "8b", 0.169, 0.1677, 0.2122]], "relaxed_in": "r²SCAN", "starting_structure": "a measured one from the Crystallography Open Database"}, "values": {"largest_r_pm_per_V": 1.4, "largest_n3r_pm_per_V": 4.66, "largest_n3r_over_the_permittivity_along_the_field_pm_per_V": 0.75, "of_the_largest_r": {"light_polarised": "along c", "field": "along c", "electrons_part_pm_per_V": 0.5, "ions_part_pm_per_V": 0.89, "clamped_permittivity_along_the_field": 6.18, "vibrations_that_give_most": [{"frequency_cm-1": 143, "part_pm_per_V": 0.29, "kinetic_energy": "53% on O and 42% on K"}, {"frequency_cm-1": 274, "part_pm_per_V": 0.16, "kinetic_energy": "90% on O"}, {"frequency_cm-1": 3491, "part_pm_per_V": 0.15, "kinetic_energy": "94% on H"}]}, "r_pm_per_V": {"r33": -1.4, "r42": 0.82, "r23": 0.56, "r13": 0.52, "r51": 0.1}, "electrons_parts_pm_per_V": {"r33": -0.5, "r42": 0.3, "r23": 0.29, "r13": 0.04, "r51": 0.04}, "ions_parts_pm_per_V": {"r33": -0.89, "r42": 0.51, "r23": 0.27, "r13": 0.48, "r51": 0.06}, "refractive_indices_for_light_polarised": {"along a": 1.539, "along b": 1.536, "along c": 1.494}}, "ground_state": {"method": "r²SCAN", "program": "dft", "energy_above_hull_meV_per_atom": 0, "magnetic_order": "none"}, "notes_on_the_results": {"notes": ["The electrons' response keeps r²SCAN's own gap, which is about 5.3 eV on its k-mesh, though a mesh can miss the band edges. The cell is clamped, as above its acoustic resonances, so the part that a piezoelectric strain adds is left out.", "The product n³r is largest for about the same light and field as r.", "The ratio of n³r to the clamped permittivity along the field is largest for about the same light and field as r."]}, "run_times": {"this_property": ["r²SCAN DFPT Raman tensors and χ⁽²⁾ with their ground state (48 atoms, 2×2×2 k-mesh, 3×3×3 k-mesh for the density and further k-points of its own for the field's response): 68 s on 16 vCPUs (AMD EPYC).", "r²SCAN DFPT Γ-point phonons, permittivity and Born charges with their ground state (48 atoms, 3×3×3 k-mesh, further k-points of its own for the field's response): 4.8 min on 16 vCPUs (Intel Xeon).", "Together these used 95 vCPU-minutes."]}}